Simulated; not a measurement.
{"series": "Core levels after adsorption of compounds of Al on bare α-Al₂O₃(0001)", "what_changes": "the ligands", "about": "These values are gathered from the members' own records, and the series may have further members that aren't given here. A pair of members is compared in the methods that have both. The methods disagree on it if two put it in opposite orders, each by more than any stated margin, and it's otherwise too close to tell if one is within that margin. Signs are counted likewise. A percentage is null where the mean size is within the margin. Agreement between methods doesn't show that they're right.", "quantities": [{"quantity": "Al 2p3/2 binding energy from the clean face's vacuum level, in eV", "methods_and_checks": ["Plane-wave PAW DFT in VASP 6.6.1, as the difference of total energies with and without a core hole, corrected on a surface for the hole's periodic images. Each functional takes the same structure, which r²SCAN+rVV10 in our DFT code relaxed, mostly from a learned potential's proposal. Each element's binding energies are tied to one measured line, so the functionals' agreement on their size shows little, and it's their changes between members that test them. The runs have a frozen core, and on our test molecules r²SCAN's 2p shifts of Al, Si, P and S were on average 6 to 7% larger than all-electron PySCF's, by up to 0.6 eV, and some metals' were off by as large a share or more. A small shift whose initial- and final-state parts nearly cancel can be off by a larger one. A member with unlike atoms of an element gives the sort that its note names. Unless the quantity names an element, that atom can be of another element from one member to the next, as the one that binds comes first. Outside metals each face has its own zero, its vacuum level, so a change of binding energy between faces includes that of their potentials, and spectra wouldn't show it as it stands. Members can differ in their site and coverage, and their own records have the known errors."], "members": [{"member": "AlCl3", "note": "2p3/2 of Al in AlCl3, bonded to 3 Cl, and to 3 O of the surface; its sort is unchecked against measurements", "r²SCAN": 80.69, "HSE06": 80.63, "PBEsol": 80.37}, {"member": "AlMeCl2", "note": "2p3/2 of Al in AlMeCl2, bonded to C and 2 Cl, and to 3 O of the surface; its sort is unchecked against measurements", "r²SCAN": 80.34, "HSE06": 80.27, "PBEsol": 80.05}, {"member": "AlMe2Cl", "note": "2p3/2 of Al in AlMe2Cl, bonded to 2 C and Cl, and to 3 O of the surface; its sort is unchecked against measurements", "r²SCAN": 80.08, "HSE06": 80.01, "PBEsol": 79.81}, {"member": "AlMe3", "note": "2p3/2 of Al in AlMe3, bonded to 3 C, and to 3 O of the surface; its sort is unchecked against measurements", "r²SCAN": 79.88, "HSE06": 79.82, "PBEsol": 79.63}, {"member": "AlMe2(OiPr)", "note": "2p3/2 of Al in AlMe2(OiPr), bonded to O and 2 C, and to 3 O of the surface; its sort is unchecked against measurements", "r²SCAN": 79.93, "HSE06": 79.87, "PBEsol": 79.67}, {"member": "AlEt3", "note": "2p3/2 of Al in AlEt3, bonded to 3 C, and to O and Al of the surface; its sort is unchecked against measurements", "r²SCAN": 78.35, "HSE06": 78.31, "PBEsol": 78.24}, {"member": "Al(NMe2)3", "note": "2p3/2 of Al in Al(NMe2)3, bonded to 3 N, and to 3 O of the surface; its own record has a doubt; its sort is unchecked against measurements", "r²SCAN": 79.8, "HSE06": 79.78, "PBEsol": 79.55}], "agreement": {"margin": 0.1, "all methods": {"on_each_member's_sign": {"agree": 7, "disagree": 0}, "on_each_pair's_order": {"agree": 18, "disagree": 0, "too_close_to_tell": 3}}, "HSE06 against r²SCAN": {"on_each_member's_sign": {"agree": 7, "disagree": 0}, "on_each_pair's_order": {"agree": 18, "disagree": 0, "too_close_to_tell": 3}, "mean_difference": -0.0543, "mean_absolute_difference_as_percent_of_the_mean_size": 0.1, "mean_absolute_difference_in_changes_between_members_as_percent_of_their_mean_size": 2.5}, "PBEsol against r²SCAN": {"on_each_member's_sign": {"agree": 7, "disagree": 0}, "on_each_pair's_order": {"agree": 19, "disagree": 0, "too_close_to_tell": 2}, "mean_difference": -0.25, "mean_absolute_difference_as_percent_of_the_mean_size": 0.3, "mean_absolute_difference_in_changes_between_members_as_percent_of_their_mean_size": 8.8}}}, {"quantity": "shift of the named atom's line from the free molecule's, in eV", "methods_and_checks": ["Plane-wave PAW DFT in VASP 6.6.1, as the difference of total energies with and without a core hole, corrected on a surface for the hole's periodic images. Each functional takes the same structure, which r²SCAN+rVV10 in our DFT code relaxed, mostly from a learned potential's proposal. Each element's binding energies are tied to one measured line, so the functionals' agreement on their size shows little, and it's their changes between members that test them. The runs have a frozen core, and on our test molecules r²SCAN's 2p shifts of Al, Si, P and S were on average 6 to 7% larger than all-electron PySCF's, by up to 0.6 eV, and some metals' were off by as large a share or more. A small shift whose initial- and final-state parts nearly cancel can be off by a larger one. A member with unlike atoms of an element gives the sort that its note names. Unless the quantity names an element, that atom can be of another element from one member to the next, as the one that binds comes first. Outside metals each face has its own zero, its vacuum level, so a change of binding energy between faces includes that of their potentials, and spectra wouldn't show it as it stands. Members can differ in their site and coverage, and their own records have the known errors."], "members": [{"member": "AlCl3", "note": "2p3/2 of Al in AlCl3, bonded to 3 Cl, and to 3 O of the surface; counted from free AlCl3's Al bonded to 3 Cl; its sort is unchecked against measurements", "r²SCAN": -1.95, "HSE06": -2.01, "PBEsol": -2.03}, {"member": "AlMeCl2", "note": "2p3/2 of Al in AlMeCl2, bonded to C and 2 Cl, and to 3 O of the surface; counted from free AlMeCl2's Al bonded to C and 2 Cl; its sort is unchecked against measurements", "r²SCAN": -1.2, "HSE06": -1.26, "PBEsol": -1.34}, {"member": "AlMe2Cl", "note": "2p3/2 of Al in AlMe2Cl, bonded to 2 C and Cl, and to 3 O of the surface; counted from free AlMe2Cl's Al bonded to 2 C and Cl; its sort is unchecked against measurements", "r²SCAN": -0.38, "HSE06": -0.42, "PBEsol": -0.56}, {"member": "AlMe3", "note": "2p3/2 of Al in AlMe3, bonded to 3 C, and to 3 O of the surface; counted from free AlMe3's Al bonded to 3 C; its sort is unchecked against measurements", "r²SCAN": 0.54, "HSE06": 0.52, "PBEsol": 0.31}, {"member": "AlMe2(OiPr)", "note": "2p3/2 of Al in AlMe2(OiPr), bonded to O and 2 C, and to 3 O of the surface; counted from free AlMe2(OiPr)'s Al bonded to O and 2 C; its sort is unchecked against measurements", "r²SCAN": 0.49, "HSE06": 0.44, "PBEsol": 0.3}, {"member": "AlEt3", "note": "2p3/2 of Al in AlEt3, bonded to 3 C, and to O and Al of the surface; counted from free AlEt3's Al bonded to 3 C; its sort is unchecked against measurements", "r²SCAN": -0.55, "HSE06": -0.57, "PBEsol": -0.64}, {"member": "Al(NMe2)3", "note": "2p3/2 of Al in Al(NMe2)3, bonded to 3 N, and to 3 O of the surface; counted from free Al(NMe2)3's Al bonded to 3 N; its own record has a doubt; its sort is unchecked against measurements", "r²SCAN": 1.13, "HSE06": 1.09, "PBEsol": 0.99}], "agreement": {"margin": 0.1, "all methods": {"on_each_member's_sign": {"agree": 7, "disagree": 0}, "on_each_pair's_order": {"agree": 19, "disagree": 0, "too_close_to_tell": 2}}, "HSE06 against r²SCAN": {"on_each_member's_sign": {"agree": 7, "disagree": 0}, "on_each_pair's_order": {"agree": 20, "disagree": 0, "too_close_to_tell": 1}, "mean_difference": -0.0414, "mean_absolute_difference_as_percent_of_the_mean_size": 4.6, "mean_absolute_difference_in_changes_between_members_as_percent_of_their_mean_size": 1.5}, "PBEsol against r²SCAN": {"on_each_member's_sign": {"agree": 7, "disagree": 0}, "on_each_pair's_order": {"agree": 19, "disagree": 0, "too_close_to_tell": 2}, "mean_difference": -0.15, "mean_absolute_difference_as_percent_of_the_mean_size": 16.8, "mean_absolute_difference_in_changes_between_members_as_percent_of_their_mean_size": 5.0}}}, {"quantity": "Cl 2p3/2 binding energy from the clean face's vacuum level, in eV", "methods_and_checks": ["Plane-wave PAW DFT in VASP 6.6.1, as the difference of total energies with and without a core hole, corrected on a surface for the hole's periodic images. Each functional takes the same structure, which r²SCAN+rVV10 in our DFT code relaxed, mostly from a learned potential's proposal. Each element's binding energies are tied to one measured line, so the functionals' agreement on their size shows little, and it's their changes between members that test them. The runs have a frozen core, and on our test molecules r²SCAN's 2p shifts of Al, Si, P and S were on average 6 to 7% larger than all-electron PySCF's, by up to 0.6 eV, and some metals' were off by as large a share or more. A small shift whose initial- and final-state parts nearly cancel can be off by a larger one. A member with unlike atoms of an element gives the sort that its note names. Unless the quantity names an element, that atom can be of another element from one member to the next, as the one that binds comes first. Outside metals each face has its own zero, its vacuum level, so a change of binding energy between faces includes that of their potentials, and spectra wouldn't show it as it stands. Members can differ in their site and coverage, and their own records have the known errors."], "members": [{"member": "AlCl3", "note": "2p3/2 of Cl in AlCl3, bonded to Al, and to Al of the surface; its sort is unchecked against measurements", "r²SCAN": 204.99, "HSE06": 204.96, "PBEsol": 204.99}, {"member": "AlMeCl2", "note": "2p3/2 of Cl in AlMeCl2, bonded to Al, and to Al of the surface; its sort is unchecked against measurements", "r²SCAN": 204.93, "HSE06": 204.9, "PBEsol": 204.94}, {"member": "AlMe2Cl", "note": "2p3/2 of Cl in AlMe2Cl, bonded to Al, and to Al of the surface; its sort is unchecked against measurements", "r²SCAN": 204.9, "HSE06": 204.87, "PBEsol": 204.91}], "agreement": {"margin": 0.1, "all methods": {"on_each_member's_sign": {"agree": 3, "disagree": 0}, "on_each_pair's_order": {"agree": 0, "disagree": 0, "too_close_to_tell": 3}}, "HSE06 against r²SCAN": {"on_each_member's_sign": {"agree": 3, "disagree": 0}, "on_each_pair's_order": {"agree": 0, "disagree": 0, "too_close_to_tell": 3}, "mean_difference": -0.03, "mean_absolute_difference_as_percent_of_the_mean_size": 0.0, "mean_absolute_difference_in_changes_between_members_as_percent_of_their_mean_size": null}, "PBEsol against r²SCAN": {"on_each_member's_sign": {"agree": 3, "disagree": 0}, "on_each_pair's_order": {"agree": 0, "disagree": 0, "too_close_to_tell": 3}, "mean_difference": 0.00667, "mean_absolute_difference_as_percent_of_the_mean_size": 0.0, "mean_absolute_difference_in_changes_between_members_as_percent_of_their_mean_size": null}}}, {"quantity": "shift from the substrate's own line, of a surface atom that the species has changed, in eV", "methods_and_checks": ["Plane-wave PAW DFT in VASP 6.6.1, as the difference of total energies with and without a core hole, corrected on a surface for the hole's periodic images. Each functional takes the same structure, which r²SCAN+rVV10 in our DFT code relaxed, mostly from a learned potential's proposal. Each element's binding energies are tied to one measured line, so the functionals' agreement on their size shows little, and it's their changes between members that test them. The runs have a frozen core, and on our test molecules r²SCAN's 2p shifts of Al, Si, P and S were on average 6 to 7% larger than all-electron PySCF's, by up to 0.6 eV, and some metals' were off by as large a share or more. A small shift whose initial- and final-state parts nearly cancel can be off by a larger one. A member with unlike atoms of an element gives the sort that its note names. Unless the quantity names an element, that atom can be of another element from one member to the next, as the one that binds comes first. Outside metals each face has its own zero, its vacuum level, so a change of binding energy between faces includes that of their potentials, and spectra wouldn't show it as it stands. Members can differ in their site and coverage, and their own records have the known errors."], "members": [{"member": "AlCl3", "note": "1s of surface O bonded to 3 Al, and to Al of the species; its sort is unchecked against measurements", "r²SCAN": 1.19, "HSE06": 1.21, "PBEsol": 1.15}, {"member": "AlMeCl2", "note": "1s of surface O bonded to 3 Al, and to Al of the species; its sort is unchecked against measurements", "r²SCAN": 1.13, "HSE06": 1.15, "PBEsol": 1.09}, {"member": "AlMe2Cl", "note": "1s of surface O bonded to 3 Al, and to Al of the species; its sort is unchecked against measurements", "r²SCAN": 0.95, "HSE06": 0.97, "PBEsol": 0.92}, {"member": "AlMe3", "note": "1s of surface O bonded to 3 Al, and to Al of the species; its sort is unchecked against measurements", "r²SCAN": 0.91, "HSE06": 0.92, "PBEsol": 0.88}, {"member": "AlMe2(OiPr)", "note": "1s of surface O bonded to 3 Al, and to Al of the species; its sort is unchecked against measurements", "r²SCAN": 0.87, "HSE06": 0.89, "PBEsol": 0.84}, {"member": "AlEt3", "note": "2p3/2 of surface Al bonded to 3 O, and to C and Al of the species; its sort is unchecked against measurements", "r²SCAN": -0.6, "HSE06": -0.56, "PBEsol": -0.49}, {"member": "Al(NMe2)3", "note": "1s of surface O bonded to 3 Al, and to Al of the species; its own record has a doubt; its sort is unchecked against measurements", "r²SCAN": 0.74, "HSE06": 0.75, "PBEsol": 0.71}], "agreement": {"margin": 0.1, "all methods": {"on_each_member's_sign": {"agree": 7, "disagree": 0}, "on_each_pair's_order": {"agree": 17, "disagree": 0, "too_close_to_tell": 4}}, "HSE06 against r²SCAN": {"on_each_member's_sign": {"agree": 7, "disagree": 0}, "on_each_pair's_order": {"agree": 17, "disagree": 0, "too_close_to_tell": 4}, "mean_difference": 0.02, "mean_absolute_difference_as_percent_of_the_mean_size": 2.2, "mean_absolute_difference_in_changes_between_members_as_percent_of_their_mean_size": 1.8}, "PBEsol against r²SCAN": {"on_each_member's_sign": {"agree": 7, "disagree": 0}, "on_each_pair's_order": {"agree": 17, "disagree": 0, "too_close_to_tell": 4}, "mean_difference": -0.0129, "mean_absolute_difference_as_percent_of_the_mean_size": 4.9, "mean_absolute_difference_in_changes_between_members_as_percent_of_their_mean_size": 7.5}}}, {"quantity": "C 1s binding energy from the clean face's vacuum level, in eV", "methods_and_checks": ["Plane-wave PAW DFT in VASP 6.6.1, as the difference of total energies with and without a core hole, corrected on a surface for the hole's periodic images. Each functional takes the same structure, which r²SCAN+rVV10 in our DFT code relaxed, mostly from a learned potential's proposal. Each element's binding energies are tied to one measured line, so the functionals' agreement on their size shows little, and it's their changes between members that test them. The runs have a frozen core, and on our test molecules r²SCAN's 2p shifts of Al, Si, P and S were on average 6 to 7% larger than all-electron PySCF's, by up to 0.6 eV, and some metals' were off by as large a share or more. A small shift whose initial- and final-state parts nearly cancel can be off by a larger one. A member with unlike atoms of an element gives the sort that its note names. Unless the quantity names an element, that atom can be of another element from one member to the next, as the one that binds comes first. Outside metals each face has its own zero, its vacuum level, so a change of binding energy between faces includes that of their potentials, and spectra wouldn't show it as it stands. Members can differ in their site and coverage, and their own records have the known errors."], "members": [{"member": "AlMeCl2", "note": "1s of C in AlMeCl2, bonded to 3 H and Al, and to Al of the surface; its sort is unchecked against measurements", "r²SCAN": 289.56, "HSE06": 289.58, "PBEsol": 289.64}, {"member": "AlMe2Cl", "note": "1s of C in AlMe2Cl, bonded to 3 H and Al, and to Al of the surface; its sort is unchecked against measurements", "r²SCAN": 289.52, "HSE06": 289.54, "PBEsol": 289.6}, {"member": "AlMe3", "note": "1s of C in AlMe3, bonded to 3 H and Al, and to Al of the surface; its sort is unchecked against measurements", "r²SCAN": 289.58, "HSE06": 289.6, "PBEsol": 289.66}, {"member": "AlMe2(OiPr)", "note": "1s of C in AlMe2(OiPr), bonded to 3 H and Al, and to Al of the surface; its sort is unchecked against measurements", "r²SCAN": 289.51, "HSE06": 289.53, "PBEsol": 289.59}, {"member": "AlEt3", "note": "1s of C in AlEt3, bonded to 2 H, C and Al, and to Al of the surface; its sort is unchecked against measurements", "r²SCAN": 289.13, "HSE06": 289.15, "PBEsol": 289.24}, {"member": "Al(NMe2)3", "note": "1s of C in Al(NMe2)3, bonded to 3 H and N; its own record has a doubt; its sort is unchecked against measurements", "r²SCAN": 290.59, "HSE06": 290.62, "PBEsol": 290.58}], "agreement": {"margin": 0.1, "all methods": {"on_each_member's_sign": {"agree": 6, "disagree": 0}, "on_each_pair's_order": {"agree": 9, "disagree": 0, "too_close_to_tell": 6}}, "HSE06 against r²SCAN": {"on_each_member's_sign": {"agree": 6, "disagree": 0}, "on_each_pair's_order": {"agree": 9, "disagree": 0, "too_close_to_tell": 6}, "mean_difference": 0.0217, "mean_absolute_difference_as_percent_of_the_mean_size": 0.0, "mean_absolute_difference_in_changes_between_members_as_percent_of_their_mean_size": 0.7}, "PBEsol against r²SCAN": {"on_each_member's_sign": {"agree": 6, "disagree": 0}, "on_each_pair's_order": {"agree": 9, "disagree": 0, "too_close_to_tell": 6}, "mean_difference": 0.07, "mean_absolute_difference_as_percent_of_the_mean_size": 0.0, "mean_absolute_difference_in_changes_between_members_as_percent_of_their_mean_size": 7.9}}}]}